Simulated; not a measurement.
{"formula": "RbTaH2Cl8", "space_group": "P-1", "property": "band gap", "method": {"name": "HSE06, without phonons or spin–orbit coupling, but for the values that name the coupling", "program": "dft", "known_error": "We have no test on such crystals, and in our tests on other compounds of early transition metals HSE06 was usually wider than the measured gap, mostly an edge of absorption, by 0.4 to 1.0 eV."}, "notes": ["HSE06's band edges were sought on its k-mesh, at points where the ground state's bands lie at or near their edges, and where its own levels pointed to a narrower gap. So a place that symmetry doesn't fix is usually taken from those bands, and is only rough.", "The change that spin–orbit coupling makes to the gap is from HSE06 made self-consistent with it.", "Coordinates of k are in the reciprocal axes of the conventional cell."], "caution": "The crystal's structure or ground state is in some doubt; see the notes after the results.", "values": {"band_gap_eV": 4.05, "gap_type": "indirect", "valence_top_at": "near k = (0.17, 0.04, 0.48)", "conduction_bottom_at": "zone-boundary point k = (0.5, 0.5, 0.5)", "least_direct_gap_eV": 4.11, "least_direct_gap_at": "zone-boundary point k = (0.5, 0.5, 0.5)", "band_gap_with_spin_orbit_eV": 3.97, "least_direct_gap_with_spin_orbit_eV": 4.04}, "structure": {"cell": {"a": 6.18, "b": 6.574, "c": 8.081, "alpha": 75.19, "beta": 77.91, "gamma": 85.87}, "sites": [["Rb", "1a", 0, 0, 0], ["Ta", "1g", 0, 0.5, 0.5], ["H", "2i", 0.4294, 0.2902, 0.1895], ["Cl", "2i", 0.0563, 0.526, 0.7743], ["Cl", "2i", 0.1807, 0.8211, 0.3682], ["Cl", "2i", 0.3399, 0.3134, 0.4599], ["Cl", "2i", 0.4866, 0.2327, 0.043]], "relaxed_in": "r²SCAN+rVV10", "starting_structure": "a calculated one from the Alexandria database"}, "ground_state": {"method": "r²SCAN+rVV10", "program": "dft", "energy_above_hull_meV_per_atom": 27, "band_gap_eV": 3.16, "band_gap_with_spin_orbit_eV": 3.08, "magnetic_order": "none"}, "notes_on_the_results": {"notes": ["The remaining notes are on the crystal's structure and ground state.", "The crystal's strongest bonds, judged by their lengths, formed layers before its relaxation, and now form a three-dimensional network."]}, "run_times": {"this_property": ["HSE06 single point with band energies, 2 runs (12 atoms, 18 k-points): 11 s (bands at 2 k-points) and 19 s (bands at 11 k-points) on 16 vCPUs (Intel Xeon).", "HSE06+SOC single point with band energies (12 atoms, 18 k-points, bands at 2 k-points): 66 s on 16 vCPUs (Intel Xeon).", "Together these used 26 vCPU-minutes."]}}